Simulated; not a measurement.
{"formula": "YB2", "space_group": "P6/mmm", "property": "an error bar on a formation energy", "method": {"name": "BEEF-vdW's ensemble, starting from the crystal as relaxed in r²SCAN", "program": "VASP 6.6.1", "settings": {"compare": "elements"}, "run_in": "BEEF-vdW", "as_run": ["Energies in BEEF-vdW, by VASP. Each spread is one standard deviation over its ensemble of functionals, with the structures and densities held.", "The crystal was relaxed again in BEEF-vdW, and its volume fell by 0.4%."], "by_quantity": ["formation energy: BEEF-vdW, with its ensemble's spread"], "in_general": "The crystal, its elements and competing phases are relaxed in BEEF-vdW, a trained functional with an ensemble of variants (Wellendorff et al., 2012). Of our 124 nonmagnetic compounds, 65% had a measured enthalpy within one spread. BEEF-vdW's formation enthalpies were 0.18 eV per atom too shallow for insulators, 0.12 for carbides, nitrides and borides, and about right for intermetallics. The spread misses errors that all variants share, as in NiO. VASP gives the energies, their parts, forces and stresses, and ASE makes the ensemble's members from the parts. Our own scripts step the structures to their minima, take differences between phases, and work out the members' spread and shares."}, "notes": ["Energies in BEEF-vdW, by VASP. Each spread is one standard deviation over its ensemble of functionals, with the structures and densities held.", "It wasn't set against any competing phase."], "structure": {"cell": {"a": 3.299, "c": 3.866}, "sites": [["Y", "1a", 0, 0, 0], ["B", "2d", "1/3", "2/3", 0.5]], "relaxed_in": "r²SCAN", "starting_structure": "a measured one from the Crystallography Open Database"}, "values": {"formation_energy_in_BEEF-vdW_in_eV_per_atom": -0.589, "spread_of_the_formation_energy_over_BEEF-vdW's_ensemble_in_eV_per_atom": 0.09}, "notes_on_the_results": {"notes": ["The crystal was relaxed again in BEEF-vdW, and its volume fell by 0.4%.", "Formation energy: −0.589 eV per atom, with a spread of 0.090, from hcp Y (space group P6_3/mmc) and α-rhombohedral B (space group R-3m)."], "on_the_method": {"uncertainty_of_the_calculation": {"formation energy": "0.09 eV per atom"}}}, "run_times": {"this_calculation": ["VASP, BEEF-vdW single point (3 atoms, 180 k-points, light settings): 18 s on 16 vCPUs (AMD EPYC).", "The learned potential PET-OMat, finite-difference Hessian to precondition DFT's relaxation, 2 runs (3 atoms): 9 s each on 4 vCPUs (Intel Xeon).", "VASP, BEEF-vdW relaxation, 2 runs (3 atoms, 3 steps): 53 s (648 k-points) and 58 s (3,584 k-points) on 16 vCPUs.", "VASP, BEEF-vdW single point with its error ensemble, 3 runs: from 27 s (3 atoms, 3,584 k-points) to 36 s (12 atoms, 6×6×6 k-mesh) on 16 vCPUs, summing to 98 s.", "Together these used 62 vCPU-minutes."]}}